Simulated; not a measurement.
{"material": "amorphous SiO₂/largely crystalline HfO₂ with an oxide layer of 75% Lu and 25% Dy", "family": "dipole layers between amorphous silica and largely crystalline hafnia", "design": {"dopant": "Dy", "codopant": "Lu", "share": 75}, "added_cations_1e14_per_cm2": {"Dy": 1.81, "Lu": 5.44}, "method": "Learned potentials made this structure. NEP89 quenched the two films, and PET-MAD relaxed them, and then, with every mass set to 25 u, melted the middle of the stack at 5000 K, held it at 3200 K for 4.5 ps, cooled it to 1400 K in 9 ps and then to 100 K, and relaxed it. r²SCAN in our DFT code at 500 eV (PAW, Γ point, dipole correction) then relaxed it for up to 12 steps, towards 0.12 eV/Å. Atoms tagged 0 stayed where the potentials put them, and those tagged 2 moved as one body. The undoped stacks' and crystalline oxides' values were calculated beforehand in our DFT code, with the same PAW files. A threshold shift is the vacuum step of a blank, which is the same stack with a layer of HfO₂, less this stack's. The learned potential is poor for open 4f shells, so it melted Y in place of Dy, and only the DFT relaxation tells the two apart. There Dy is trivalent, with its 4f electrons held in the core, so their levels are left out of the gap.", "check_against_measurements": "This method missed its check: for six elements, differences between mean shifts were 0.32 V off, where 0.25 was allowed and predicting no change gives 0.44. That supports a large change's direction, and not its size. The other quantities are unchecked. Measured with Dy alone, in other stacks: about −0.25 V from a 1 nm cap, of which an unknown share reached the interface (Van Elshocht et al., Journal of Vacuum Science and Technology B 27, 209, 2009). No measured shift was compared for Lu.", "limits": "There is no silicon channel, gate metal or fixed charge, and the layer was put at the interface by hand. The potentials have no explicit long-range electrostatics. PET-MAD's energies favour large dipoles more than r²SCAN's do, so it probably exaggerates differences between layers. The slab's free faces can set its gap. The melt's height is fixed by an assumed volume for each oxide, which the added thickness mostly repeats.", "note": "This is one small glass. Its step scatters from glass to glass by 0.6 to 1.2 V, depending on the layer, so only the mean of many is a prediction. A state's shares are as our DFT code divides it among the atoms, and another division would give other shares.", "caution": "Some of these results are doubtful; see the notes after them.", "zero_of_the_shifts": "The blank only adds HfO₂ to HfO₂, which should shift nothing, yet its vacuum step lies 0.26 ± 0.05 V from that of the stack with no layer, for an unknown cause. So the zero of these shifts is unsure by about that much, and those from the blank were mostly more negative than the measured ones.", "threshold_shift_of_all_cells_V": {"mean": -0.384, "standard_error": 0.072, "cells": 127, "mean_from_the_stack_with_no_layer": -0.117}, "r2SCAN": {"vacuum_step_hafnia_less_silica_eV": -0.963, "slab_gap_eV": 4.135, "highest_filled_state_shares": {"Si": 0.0, "O": 0.94, "Hf": 0.05, "Dy": 0.0, "Lu": 0.0}, "lowest_empty_state_shares": {"Si": 0.0, "O": 0.42, "Hf": 0.57, "Dy": 0.0, "Lu": 0.01}, "threshold_shift_V": -0.663, "largest_force_left_eV_per_angstrom": 0.11, "dopants": {"Dy": {"effective_coordination_number": 4.86, "oxygen_bond_angstrom": 2.26, "share_of_its_oxygens_on_Si": 0.6, "share_of_its_oxygens_on_Hf": 0.3}, "Lu": {"effective_coordination_number": 4.95, "oxygen_bond_angstrom": 2.197, "share_of_its_oxygens_on_Si": 0.69, "share_of_its_oxygens_on_Hf": 0.42}}, "Si_O_Si_bridges": 39, "oxygens_on_one_Si": 19, "O_O_bonds": 0}, "structure_from_the_learned_potentials": {"cell_angstrom": [10.5, 10.5, 29.0], "elements": "Si Si O O Si O O Si O Si Si Si O O O O Si Si O O O O Si O O O O O Si O Si O O O O O Si O Si O Si O O O O O O O O O Si O Si Si Si Si O Si O O O O O Si Si O O O O O O Si O O O O O O Hf O O O O O Hf O O Hf O Hf O O Hf O O O Hf Hf O Hf Hf O O Hf O O O O Hf Hf O Hf Hf Hf O O O O Hf O O O O O O O Hf O Hf Hf O O Hf O O O O Hf Hf Hf O Hf O O O Dy O Dy O O Lu O O Lu O O Lu O O Lu Lu O O Lu", "tags": "10011110111001011101001010100101101010011100011111101000111000010011101011221221211222222111112112122221121222212121111222111111212221212121112211111111111111111111", "positions_angstrom": [[6.738, 6.745, 15.738], [10.06, 7.42, 6.247], [2.42, 7.739, 7.386], [3.594, 8.04, 9.728], [6.402, 0.623, 12.39], [0.593, 3.426, 9.438], [6.497, 5.354, 10.273], [6.4, 3.985, 6.794], [6.19, 0.095, 10.86], [0.842, 2.641, 10.895], [4.958, 1.318, 17.337], [7.18, 6.887, 5.941], [9.618, 8.591, 7.299], [1.277, 3.85, 11.867], [2.889, 2.609, 8.31], [0.896, 9.641, 10.189], [8.304, 2.37, 11.06], [7.872, 4.961, 9.43], [6.654, 5.325, 5.851], [8.895, 1.001, 15.445], [2.307, 5.9, 5.59], [6.117, 7.909, 5.21], [5.602, 4.078, 10.77], [0.992, 3.598, 6.784], [4.204, 4.132, 9.961], [8.722, 7.001, 5.382], [8.638, 3.984, 10.633], [6.251, 1.048, 8.358], [8.091, 9.01, 7.664], [5.236, 4.226, 12.392], [3.432, 8.661, 8.236], [6.539, 2.792, 10.656], [0.797, 3.463, 15.202], [0.709, 1.144, 8.231], [8.388, 1.306, 9.842], [4.889, 4.062, 7.363], [9.946, 7.324, 13.434], [2.571, 5.163, 8.064], [4.986, 8.916, 5.836], [2.53, 8.873, 12.015], [1.623, 0.272, 9.278], [10.475, 8.186, 12.14], [0.806, 8.001, 5.343], [0.138, 6.085, 7.008], [6.625, 2.439, 6.213], [3.809, 0.675, 16.384], [6.39, 9.839, 13.326], [5.12, 1.539, 12.822], [9.944, 2.184, 11.614], [8.992, 6.081, 9.39], [2.961, 7.52, 11.136], [2.778, 10.134, 8.229], [0.973, 9.472, 11.857], [1.266, 2.675, 8.119], [3.678, 4.028, 8.43], [6.469, 0.862, 6.733], [1.783, 6.433, 11.029], [4.915, 2.971, 13.507], [7.87, 6.32, 18.208], [7.447, 4.266, 7.993], [7.717, 10.283, 6.677], [4.834, 8.659, 7.442], [3.55, 8.438, 5.149], [7.102, 0.371, 9.559], [1.484, 5.181, 6.838], [7.299, 7.582, 7.427], [1.876, 1.424, 10.489], [7.748, 9.441, 9.16], [0.598, 6.226, 13.902], [5.354, 0.035, 5.808], [4.018, 6.852, 12.18], [2.321, 7.546, 5.771], [9.432, 8.181, 14.672], [7.032, 8.206, 16.362], [3.667, 4.372, 23.8], [6.112, 7.867, 23.848], [9.914, 0.852, 19.72], [6.432, 6.115, 22.036], [7.549, 0.867, 22.316], [10.164, 4.137, 19.708], [3.711, 6.112, 21.839], [0.007, 6.054, 17.824], [2.652, 7.841, 20.122], [8.966, 9.614, 21.839], [7.55, 4.366, 22.322], [8.92, 7.867, 23.796], [3.666, 0.868, 23.791], [2.301, 7.864, 22.317], [6.108, 0.862, 23.84], [7.563, 2.486, 15.754], [7.808, 9.736, 18.336], [3.045, 5.4, 15.192], [9.313, 9.438, 19.599], [2.845, 6.256, 18.053], [8.914, 0.869, 23.792], [8.926, 6.255, 12.629], [1.152, 7.635, 18.3], [10.214, 6.115, 23.425], [7.78, 8.005, 20.217], [2.301, 4.366, 22.322], [4.966, 9.613, 23.419], [6.431, 2.617, 22.033], [1.186, 9.616, 22.038], [3.598, 6.8, 16.276], [1.332, 0.784, 15.484], [6.111, 4.362, 23.851], [8.001, 5.793, 15.439], [8.96, 2.62, 21.839], [4.963, 6.113, 23.427], [2.298, 0.867, 22.32], [3.71, 2.623, 21.841], [9.276, 5.9, 19.649], [7.552, 7.864, 22.321], [6.551, 4.79, 18.551], [1.182, 6.114, 22.03], [10.213, 9.042, 17.746], [7.627, 4.606, 20.17], [5.547, 6.539, 19.398], [0.523, 2.442, 19.841], [8.918, 4.372, 23.797], [3.714, 9.612, 21.835], [1.181, 2.615, 22.03], [4.702, 0.945, 18.946], [4.85, 8.875, 18.472], [2.426, 4.278, 20.247], [2.402, 1.027, 20.258], [3.542, 2.684, 19.434], [3.417, 3.117, 14.008], [10.213, 9.614, 23.426], [3.746, 5.925, 19.807], [0.862, 7.863, 23.847], [0.857, 0.867, 23.849], [4.963, 2.615, 23.426], [6.051, 6.753, 14.244], [0.861, 4.363, 23.847], [4.888, 4.17, 19.597], [3.67, 7.866, 23.79], [3.532, 9.725, 19.618], [10.212, 2.616, 23.424], [2.382, 9.774, 16.138], [8.773, 3.563, 14.4], [6.653, 8.049, 18.493], [6.437, 9.614, 22.028], [8.96, 6.117, 21.839], [1.833, 2.596, 18.259], [10.176, 5.198, 15.763], [1.747, 7.82, 16.306], [2.502, 5.146, 13.13], [2.221, 9.627, 18.143], [6.373, 1.105, 16.662], [8.772, 9.513, 16.242], [5.594, 6.132, 16.76], [3.879, 8.585, 15.212], [10.361, 1.775, 14.069], [4.402, 2.876, 17.421], [7.644, 3.602, 17.327], [10.308, 5.657, 10.94], [10.388, 7.672, 19.934], [7.745, 1.592, 12.465], [7.417, 4.999, 13.531], [4.944, 8.367, 13.442], [6.089, 3.337, 14.573], [0.684, 0.154, 12.85], [2.505, 2.616, 16.054]]}, "structure_after_r2SCAN": {"cell_angstrom": [10.5, 10.5, 29.0], "elements": "Si Si O O Si O O Si O Si Si Si O O O O Si Si O O O O Si O O O O O Si O Si O O O O O Si O Si O Si O O O O O O O O O Si O Si Si Si Si O Si O O O O O Si Si O O O O O O Si O O O O O O Hf O O O O O Hf O O Hf O Hf O O Hf O O O Hf Hf O Hf Hf O O Hf O O O O Hf Hf O Hf Hf Hf O O O O Hf O O O O O O O Hf O Hf Hf O O Hf O O O O Hf Hf Hf O Hf O O O Dy O Dy O O Lu O O Lu O O Lu O O Lu Lu O O Lu", "tags": "10011110111001011101001010100101101010011100011111101000111000010011101011221221211222222111112112122221121222212121111222111111212221212121112211111111111111111111", "positions_angstrom": [[6.938, 6.793, 15.572], [10.06, 7.42, 6.247], [2.42, 7.739, 7.386], [3.658, 8.026, 9.701], [6.505, 0.649, 12.379], [0.627, 3.446, 9.437], [6.531, 5.387, 10.242], [6.4, 3.985, 6.794], [6.225, 0.115, 10.859], [0.896, 2.624, 10.869], [5.169, 1.403, 17.131], [7.18, 6.887, 5.941], [9.618, 8.591, 7.299], [1.348, 3.777, 11.883], [2.889, 2.609, 8.31], [0.897, 9.633, 10.119], [8.347, 2.392, 10.99], [7.899, 4.984, 9.403], [6.654, 5.325, 5.851], [9.116, 1.067, 15.304], [2.307, 5.9, 5.59], [6.117, 7.909, 5.21], [5.648, 4.094, 10.717], [0.992, 3.598, 6.784], [4.228, 4.145, 9.946], [8.722, 7.001, 5.382], [8.677, 4.004, 10.587], [6.251, 1.048, 8.358], [8.091, 9.01, 7.664], [5.32, 4.225, 12.336], [3.432, 8.661, 8.236], [6.584, 2.816, 10.567], [0.94, 3.55, 15.098], [0.709, 1.144, 8.231], [8.416, 1.312, 9.783], [4.889, 4.062, 7.363], [10.055, 7.286, 13.311], [2.571, 5.163, 8.064], [4.986, 8.916, 5.836], [2.547, 8.838, 11.934], [1.636, 0.276, 9.256], [10.525, 8.135, 11.995], [0.806, 8.001, 5.343], [0.138, 6.085, 7.008], [6.625, 2.439, 6.213], [4.024, 0.744, 16.193], [6.621, 9.869, 13.303], [5.2, 1.519, 12.82], [9.982, 2.171, 11.526], [9.022, 6.096, 9.333], [3.019, 7.487, 11.095], [2.778, 10.134, 8.229], [1.001, 9.44, 11.772], [1.266, 2.675, 8.119], [3.678, 4.028, 8.43], [6.469, 0.862, 6.733], [1.891, 6.358, 10.952], [5.032, 2.982, 13.458], [8.166, 6.434, 17.996], [7.447, 4.266, 7.993], [7.717, 10.283, 6.677], [4.834, 8.659, 7.442], [3.55, 8.438, 5.149], [7.123, 0.377, 9.546], [1.484, 5.181, 6.838], [7.299, 7.582, 7.427], [1.928, 1.414, 10.455], [7.746, 9.434, 9.158], [0.724, 6.217, 13.775], [5.354, 0.035, 5.808], [4.096, 6.842, 12.123], [2.321, 7.546, 5.771], [9.581, 8.152, 14.55], [7.243, 8.254, 16.186], [4.013, 4.528, 23.608], [6.459, 8.022, 23.656], [10.186, 1.002, 19.535], [6.778, 6.27, 21.844], [7.895, 1.022, 22.124], [10.492, 4.326, 19.584], [4.058, 6.267, 21.648], [0.284, 6.176, 17.66], [2.959, 7.977, 19.954], [9.312, 9.77, 21.647], [7.896, 4.521, 22.13], [9.266, 8.022, 23.605], [4.012, 1.023, 23.599], [2.647, 8.019, 22.126], [6.454, 1.018, 23.649], [7.784, 2.543, 15.62], [8.094, 9.847, 18.123], [3.185, 5.418, 15.102], [9.609, 9.586, 19.379], [3.139, 6.424, 17.886], [9.26, 1.024, 23.6], [9.034, 6.23, 12.513], [1.442, 7.755, 18.116], [10.56, 6.27, 23.233], [8.109, 8.128, 20.021], [2.647, 4.521, 22.13], [5.312, 9.768, 23.228], [6.777, 2.772, 21.842], [1.532, 9.771, 21.846], [3.817, 6.861, 16.074], [1.539, 0.872, 15.304], [6.458, 4.517, 23.66], [8.162, 5.797, 15.267], [9.306, 2.775, 21.648], [5.309, 6.269, 23.236], [2.644, 1.022, 22.128], [4.057, 2.778, 21.649], [9.568, 6.066, 19.466], [7.898, 8.02, 22.129], [6.864, 4.898, 18.376], [1.528, 6.27, 21.839], [10.504, 9.178, 17.535], [7.945, 4.743, 19.986], [5.873, 6.648, 19.233], [0.783, 2.6, 19.707], [9.264, 4.528, 23.606], [4.06, 9.768, 21.643], [1.527, 2.771, 21.838], [4.947, 1.066, 18.745], [5.166, 9.011, 18.369], [2.752, 4.429, 20.06], [2.69, 1.18, 20.068], [3.81, 2.827, 19.214], [3.528, 3.15, 13.918], [10.559, 9.769, 23.235], [4.062, 6.069, 19.619], [1.209, 8.018, 23.656], [1.203, 1.022, 23.657], [5.309, 2.77, 23.234], [6.232, 6.786, 14.084], [1.207, 4.518, 23.656], [5.175, 4.296, 19.342], [4.016, 8.021, 23.598], [3.801, 9.858, 19.432], [10.558, 2.771, 23.232], [2.603, 9.855, 15.922], [8.93, 3.58, 14.215], [6.942, 8.16, 18.323], [6.783, 9.769, 21.836], [9.306, 6.272, 21.647], [2.059, 2.752, 18.105], [10.315, 5.267, 15.67], [1.982, 7.903, 16.103], [2.607, 5.134, 13.057], [2.524, 9.702, 17.933], [6.589, 1.167, 16.478], [8.997, 9.58, 16.06], [5.805, 6.176, 16.596], [4.105, 8.642, 15.005], [10.544, 1.863, 13.935], [4.61, 2.956, 17.198], [7.951, 3.677, 17.171], [10.39, 5.648, 10.842], [10.701, 7.84, 19.743], [7.795, 1.665, 12.402], [7.536, 4.968, 13.38], [5.162, 8.384, 13.258], [6.232, 3.348, 14.487], [0.701, 0.116, 12.764], [2.649, 2.694, 15.94]]}, "notes_on_the_results": {"known_limit": "Where our DFT code holds a lanthanide's 4f shell in the core, it uses pslibrary's PAW files with an added f projector. That projector was set by agreement with VASP, so a repeat in VASP isn't wholly independent. "}, "run_times": ["melt and quench of 2 cells with the learned potential PET-MAD, 64 runs (164 atoms): 2,667 to 5,602 s each on 4 vCPUs (AMD EPYC, Intel Xeon).", "r²SCAN relaxation in our DFT code, 127 runs (164 atoms): 112 to 2,844 s each on 16 vCPUs (AMD EPYC, Intel Xeon).", "HSE06 single point in our DFT code, 4 runs (164 atoms): 563 to 2,771 s each on 16 vCPUs (AMD EPYC, Intel Xeon)."]}